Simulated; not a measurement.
{"formula": "BiCuSnSe3", "space_group": "P2_1/m", "property": "effective masses", "method": {"name": "r²SCAN+rVV10 without spin–orbit coupling or phonons, as the bare bands' conductivity masses, averaged over each edge's carriers at 300 K", "program": "The DFT code and BoltzTraP2 26.3.1", "known_error": "Without spin–orbit coupling, masses in compounds of Tl, Pb, Bi, Po or At can be far off, and in our tests on two lead chalcogenides were about four times the measured ones or more."}, "notes": ["A carrier's mass is the harmonic mean over directions.", "The distance to the next band is the least at one k-point, among the states within 0.1 eV of the edge.", "Spin–orbit coupling on its heavy atoms can change the masses markedly.", "Coordinates of k are in the reciprocal axes of the conventional cell.", "The remaining notes are on the crystal's structure and ground state.", "The ground state's two gaps alone don't show whether spin–orbit coupling has inverted the bands.", "r²SCAN+rVV10 puts Cu's and Ag's filled d levels too high, so such a compound's gap is typically 0.6 to 1.1 eV too narrow, and can close.", "With spin–orbit coupling a gap in r²SCAN+rVV10 is usually too narrow, unless the bands are inverted, so it needn't be nearer the real one than the gap without."], "structure": {"cell": {"a": 8.346, "b": 4.06, "c": 9.086, "beta": 100.94}, "sites": [["Bi", "2e", 0.1676, 0.25, 0.1506], ["Cu", "2e", 0.57, 0.25, 0.5718], ["Sn", "2e", 0.6737, 0.25, 0.2706], ["Se", "2e", 0.0812, 0.25, 0.8291], ["Se", "2e", 0.2675, 0.25, 0.4839], ["Se", "2e", 0.5828, 0.25, 0.851]], "relaxed_in": "r²SCAN+rVV10", "starting_structure": "a calculated one from the Alexandria database"}, "values": {"electron_mass_mₑ": 0.26, "electron_masses_by_direction_mₑ": {"at 2° from a": 0.17, "along b": 0.25, "at 2° from the normal to the ab plane": 0.64}, "electron_density_of_states_mass_mₑ": 1.1, "effective_density_of_conduction_states_at_300_K_per_cm3": 2.9e+19, "conduction_bottom_at": "near k = (0.14, 0.44, −0.52)", "distance_to_the_next_conduction_band_eV": 0.0, "hole_mass_mₑ": 0.38, "hole_masses_by_direction_mₑ": {"along b": 0.15, "at 3° from the normal to the bc plane": 0.93, "at 3° from c": 3.6}, "hole_density_of_states_mass_mₑ": 1.9, "effective_density_of_valence_states_at_300_K_per_cm3": 6.6e+19, "valence_top_at": "near k = (0.08, 0.06, −0.17)", "distance_to_the_next_valence_band_eV": 0.28}, "ground_state": {"method": "r²SCAN+rVV10", "program": "dft", "energy_above_hull_meV_per_atom": 68, "magnetic_order": "none"}, "notes_on_the_results": {"notes": ["The interpolation failed our checks on a uniform k-mesh of 180 points, so these masses are from one of 480, with any finer points near the band edges."]}, "run_times": {"this_property": ["r²SCAN+rVV10 single point with band energies, 12 runs (12 atoms, 80 k-points): from 13 s (bands at 56 k-points) to 63 s (bands at 757 k-points) on 16 vCPUs (AMD EPYC), summing to 5.9 min.", "r²SCAN+rVV10 single point with band energies, 2 runs (12 atoms, 80 k-points, bands at 2 k-points): 18 to 21 s each on 4 vCPUs (AMD EPYC).", "BoltzTraP2, band interpolation and Boltzmann transport (12 atoms, 7 bands, 740 irreducible k-points): 41 s on 4 vCPUs (AMD EPYC).", "BoltzTraP2, band interpolation and Boltzmann transport (12 atoms, 7 bands, 2,299 irreducible k-points): 2.8 min on 32 vCPUs (AMD EPYC).", "Together these used 3.1 vCPU-hours."]}}